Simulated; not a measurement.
{"formula": "C17H15NO4", "space_group": "P1", "property": "effective masses", "method": {"name": "r²SCAN+rVV10 without spin–orbit coupling or phonons, as the bare bands' conductivity masses, averaged over each edge's carriers at 300 K", "program": "The DFT code and BoltzTraP2 26.3.1"}, "notes": ["A carrier's mass is the harmonic mean over directions.", "The distance to the next band is the least at one k-point, among the states within 0.1 eV of the edge.", "A density-of-states mass gives the effective density of states at 300 K, and can lie under the conductivity mass where a band isn't parabolic.", "Coordinates of k are in the reciprocal axes of the conventional cell.", "The remaining notes are on the crystal's structure and ground state.", "In a crystal of molecules, the gap in r²SCAN+rVV10 was typically 35 to 45% narrower than by G₀W₀ in our tests."], "structure": {"cell": {"a": 6.147, "b": 7.513, "c": 7.818, "alpha": 69.74, "beta": 87.3, "gamma": 88.88}, "sites": [["C", "1a", 0, 0, 0], ["C", "1a", 0.0355, 0.6569, 0.7414], ["C", "1a", 0.0623, 0.3195, 0.7471], ["C", "1a", 0.0933, 0.4539, 0.8592], ["C", "1a", 0.074, 0.8224, 0.1048], ["C", "1a", 0.1145, 0.9515, 0.4826], ["C", "1a", 0.133, 0.1215, 0.8595], ["C", "1a", 0.1858, 0.7726, 0.5946], ["C", "1a", 0.2548, 0.0715, 0.3513], ["C", "1a", 0.2815, 0.766, 0.0657], ["C", "1a", 0.3399, 0.0589, 0.8233], ["C", "1a", 0.4, 0.716, 0.5719], ["C", "1a", 0.4163, 0.8809, 0.9246], ["C", "1a", 0.4693, 0.0155, 0.332], ["C", "1a", 0.5408, 0.8371, 0.4412], ["C", "1a", 0.78, 0.3574, 0.5171], ["C", "1a", 0.8327, 0.3284, 0.6877], ["H", "1a", 0.1713, 0.3692, 0.6259], ["H", "1a", 0.1971, 0.2086, 0.2647], ["H", "1a", 0.2639, 0.4439, 0.8964], ["H", "1a", 0.4407, 0.149, 0.7104], ["H", "1a", 0.4611, 0.58, 0.6582], ["H", "1a", 0.5804, 0.1127, 0.2329], ["H", "1a", 0.5749, 0.831, 0.8947], ["H", "1a", 0.7074, 0.7924, 0.4278], ["H", "1a", 0.612, 0.3629, 0.4788], ["H", "1a", 0.7058, 0.309, 0.7946], ["H", "1a", 0.8399, 0.4899, -0.0038], ["H", "1a", 0.8382, 0.0452, 0.0281], ["H", "1a", 0.9037, 0.3765, 0.4085], ["H", "1a", 0.9492, 0.9953, 0.5031], ["H", "1a", 0.974, 0.7267, 0.2145], ["O", "1a", 0.2654, 0.5, 0.3241], ["O", "1a", 0.5213, 0.5136, 0.1204], ["O", "1a", 0.8585, 0.7177, 0.7748], ["O", "1a", 0.9605, 0.3994, 0.0198], ["N", "1a", 0.361, 0.5813, 0.177]], "relaxed_in": "r²SCAN+rVV10", "starting_structure": "a measured one from the Crystallography Open Database"}, "values": {"electron_mass_mₑ": 8.9, "electron_masses_by_direction_mₑ": {"at 9° from the normal to the bc plane": 5.6, "at 17° from [01−1]": 8.7, "at 14° from [011]": 24}, "electron_density_of_states_mass_mₑ": 6.3, "effective_density_of_conduction_states_at_300_K_per_cm3": 4e+20, "conduction_bottom_at": "zone-boundary point k = (0.5, 0.5, 0)", "distance_to_the_next_conduction_band_eV": 0.72, "hole_mass_mₑ": 16, "hole_masses_by_direction_mₑ": {"at 19° from b": 11, "at 24° from the normal to the bc plane": 19, "at 15° from [1−11]": 25}, "hole_density_of_states_mass_mₑ": 13, "effective_density_of_valence_states_at_300_K_per_cm3": 1.1e+21, "valence_top_at": "near k = (−0.47, 0.38, 0.59)", "distance_to_the_next_valence_band_eV": 0.03}, "ground_state": {"method": "r²SCAN+rVV10", "program": "dft", "energy_above_hull_meV_per_atom": 306, "magnetic_order": "none"}, "notes_on_the_results": {"notes": ["The remaining notes are on the crystal's structure and ground state.", "Its volume ends 9% smaller than in the measured structure from which it began. The calculation leaves out thermal and zero-point expansion."], "on_the_method": {"known_error": "We have no test on crystals of molecules or on bands as narrow as its electrons' and holes', whose masses depend strongly on the functional, and whose real carriers often hop as small polarons."}}, "run_times": {"this_property": ["r²SCAN+rVV10 single point with band energies, 5 runs (37 atoms, 36 k-points): from 7 s (bands at 1 k-point) to 44 s (bands at 320 k-points) on 16 vCPUs (AMD EPYC), summing to 2.2 min.", "BoltzTraP2, band interpolation and Boltzmann transport (37 atoms, 5 bands, 350 irreducible k-points): 6 s on 4 vCPUs (AMD EPYC).", "Together these used 36 vCPU-minutes."]}}